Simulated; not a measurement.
{"material": "HfSb2", "space_group": "Pnnm (58)", "method": "Plane-wave PAW DFT in our DFT code, on a perfect, fully ordered crystal, which may really be disordered, or stable only at another pressure or temperature. The main method, r²SCAN, relaxed it at 0 K within its space group, and searched its primitive cell for a lower electronic or magnetic state. Its Fermi surface is in r²SCAN, PBEsol, LAK (the meta-GGA of Lebeda, Aschebrock and Kümmel), HSE06 and r²SCAN with spin–orbit coupling, all from that structure and any moments, with no further search. Spin–orbit coupling is left out unless it's named. The interpolated bands were cut into sheets at a row of energies, for a thermal mean at 295 K, and Chambers's formula was summed over the electrons' semiclassical orbits on them, without magnetic breakdown. Except in any section on phonons, the scattering isn't calculated. Every state is assumed to have either the same mean free path λ or the same relaxation time, whose size then cancels from the weak-field Hall coefficient. In r²SCAN with spin–orbit coupling the sheets are the program's coarser ones, since the run with the usual ones failed. The Hall tensors for assumed scattering in r²SCAN with spin–orbit coupling, at 295 K, and any bands' parts of them, come instead from further runs, in which our own code summed the weak-field limit of Chambers's formula over the sheets' triangles, with no orbits. Those sheets were cut at the usual accuracy.", "definitions": "The Hall tensor R is that of E = (R B) × J, and is negative for electrons. Its mean is a third of its trace. The Hall density is 1/|eR|, from that mean, and counts the carriers only for a single round pocket. ρλ is the resistivity times an equal path, and its mean is that of the mean conductivity. The Hall mobility is the size of the mean R over the mean resistivity, so in an anisotropic metal it mixes directions. It's left out where the anisotropy is extreme, or puts it above the mobility for every choice of axes. The ballistic conductance is per area of the named plane. x lies along a, y in the plane of a and b, and z at right angles to both.", "tests": "Our tests, as shares of a Hall tensor's largest component (or of 0.5e-10 m³/C, if that is more), for assumed scattering: in the main method, finer meshes and sheets moved about 4,000 metals' tensors at 0 K by a median 0.3%, about one in 100 by over 10%, and the worst by 56%. Our own sum over the triangles stands in for the orbits where the usual sheets failed, where ρλ differs over tenfold between directions, or where the tensors at 0 and 295 K lie very far apart. In PBEsol, VASP with BoltzTraP2 repeated 131 cells of up to 8 atoms within a median 2.5% for equal paths and 5% for equal times, though a tenth were over about 20% off, and the worst 73%. The finer settings moved the mean transverse magnetoresistance at 100 T nm by a median 0.3% of itself and up to 20%, where it's over 0.001%. HSE06's k-mesh is twice as coarse as the others', and neither it nor the phonons' meshes were tested.", "lab_check": "Our Hall coefficients missed their lab check, which was fixed beforehand for equal paths. In 15 nonmagnetic compounds at room temperature, two of them silicides and none an aluminide, the main method's differed from the measured ones by a median 59%, with one sign wrong, and 5 of 14 elements' signs were wrong too. For equal times the compounds' differed by 57%, with no sign wrong. With the phonons' own scattering they differed by 39%, with no sign wrong, in the 14 that gave a value. Most of the measurements are of films or were read off figures, and three doubtful ones were left out. Other studies of three of our worst misses, which we looked for only afterwards, differ from those used by up to tenfold and lie nearer to ours, so these figures may overstate our errors up to twofold.", "series": ["The Hf–Sb system: Hall coefficients"], "doubts": ["Some of these results are doubtful; see the notes after them."], "with_the_phonons'_scattering": "Its phonons weren't calculated, so its stability is unchecked too.", "Hall_coefficient_at_295_K_for_assumed_scattering_1e-10_m3_C": {"r²SCAN": {"equal_mean_free_paths": {"field along a": 41.4, "field along b": 33.8, "field along c": -6.14, "mean": 23.0}, "equal_relaxation_times": {"field along a": -10.9, "field along b": -16.8, "field along c": -47.8, "mean": -25.2}}, "PBEsol": {"equal_mean_free_paths": {"field along a": 39.8, "field along b": 22.9, "field along c": -19.1, "mean": 14.5}, "equal_relaxation_times": {"field along a": -9.19, "field along b": -18.8, "field along c": -49.9, "mean": -26.0}}, "LAK": {"equal_mean_free_paths": {"field along a": 38.0, "field along b": 32.2, "field along c": -15.9, "mean": 18.1}, "equal_relaxation_times": {"field along a": -9.3, "field along b": -13.0, "field along c": -50.7, "mean": -24.3}}, "HSE06": {"equal_mean_free_paths": {"field along a": 46.9, "field along b": 51.5, "field along c": 11.7, "mean": 36.7}, "equal_relaxation_times": {"field along a": -7.12, "field along b": -8.92, "field along c": -42.6, "mean": -19.6}}, "r²SCAN with spin–orbit coupling": {"equal_mean_free_paths": {"field along a": 42.7, "field along b": 18.9, "field along c": -28.0, "mean": 11.2}, "equal_relaxation_times": {"field along a": -17.0, "field along b": -37.6, "field along c": -80.4, "mean": -45.0}}}, "its_mean_for_equal_paths": {"sign": "All 5 methods with a value have it positive, though they share that assumption.", "range_across_methods_1e-10_m3_C": 25.5, "as_percent_of_their_mean_size": 120.0, "equal_times_give_the_opposite_sign_in": ["r²SCAN", "PBEsol", "LAK", "HSE06", "r²SCAN with spin–orbit coupling"]}, "by_band_in_r²SCAN_for_equal_paths": {"about": "The bands near the Fermi level, upwards in energy, but for those with next to no part. Two that a screw axis sticks together on a face of the zone count as one.", "bands": [{"percent_of_the_conductivity": 0.1, "part_of_the_mean_Hall_coefficient_1e-10_m3_C": 0.37}, {"percent_of_the_conductivity": 59.1, "part_of_the_mean_Hall_coefficient_1e-10_m3_C": 58.4}, {"percent_of_the_conductivity": 40.8, "part_of_the_mean_Hall_coefficient_1e-10_m3_C": -35.7}]}, "magnetoresistance": {"about": "The rise of the resistivity in a field, in % and to no finer than 0.001, for equal paths. It depends only on the field times the path. A mean is over fields and currents along x, y and z. These values have no lab check.", "transverse_mean": {"r²SCAN": {"100 T nm": 3.9, "1000 T nm": 120.0}, "PBEsol": {"100 T nm": 4.1, "1000 T nm": 100.0}, "LAK": {"100 T nm": 3.5, "1000 T nm": 110.0}, "HSE06": {"100 T nm": 4.0, "1000 T nm": 130.0}, "r²SCAN with spin–orbit coupling": {"100 T nm": 3.2, "1000 T nm": 100.0}}, "longitudinal_mean": {"r²SCAN": {"100 T nm": 1.2, "1000 T nm": 13.0}, "PBEsol": {"100 T nm": 1.3, "1000 T nm": 12.0}, "LAK": {"100 T nm": 1.0, "1000 T nm": 12.0}, "HSE06": {"100 T nm": 1.2, "1000 T nm": 13.0}, "r²SCAN with spin–orbit coupling": {"100 T nm": 0.77, "1000 T nm": 8.3}}, "in_r²SCAN_at_100_T_nm": {"field along x": {"current along x": 1.7, "current along y": 4.0, "current along z": 5.8}, "field along y": {"current along x": 3.1, "current along y": 0.74, "current along z": 3.5}, "field along z": {"current along x": 3.7, "current along y": 3.2, "current along z": 1.1}}}, "Fermi_surface": {"r²SCAN": {"rho_lambda_1e-16_ohm_m2": {"along a": 134.0, "along b": 62.9, "along c": 78.0, "mean": 82.9}, "mean_speed_1e5_m_s": 4.2, "ballistic_conductance_1e15_S_m2": {"(001)": 0.0905, "(100)": 0.0674, "(010)": 0.105, "(110)": 0.0806, "(101)": 0.089, "(011)": 0.0931, "(111)": 0.0908}}, "PBEsol": {"rho_lambda_1e-16_ohm_m2": {"along a": 139.0, "along b": 55.8, "along c": 69.6, "mean": 76.0}, "mean_speed_1e5_m_s": 3.88, "ballistic_conductance_1e15_S_m2": {"(001)": 0.101, "(100)": 0.0682, "(010)": 0.117, "(110)": 0.086, "(101)": 0.0984, "(011)": 0.103, "(111)": 0.1}}, "LAK": {"rho_lambda_1e-16_ohm_m2": {"along a": 128.0, "along b": 61.6, "along c": 77.4, "mean": 81.2}, "mean_speed_1e5_m_s": 4.26, "ballistic_conductance_1e15_S_m2": {"(001)": 0.0915, "(100)": 0.0696, "(010)": 0.107, "(110)": 0.0826, "(101)": 0.0903, "(011)": 0.0942, "(111)": 0.0922}}, "HSE06": {"rho_lambda_1e-16_ohm_m2": {"along a": 141.0, "along b": 71.9, "along c": 83.7, "mean": 91.1}, "mean_speed_1e5_m_s": 4.73, "ballistic_conductance_1e15_S_m2": {"(001)": 0.0837, "(100)": 0.0629, "(010)": 0.0925, "(110)": 0.0732, "(101)": 0.0822, "(011)": 0.0859, "(111)": 0.0837}}, "r²SCAN with spin–orbit coupling": {"rho_lambda_1e-16_ohm_m2": {"along a": 167.0, "along b": 67.0, "along c": 77.3, "mean": 88.6}, "mean_speed_1e5_m_s": 3.96, "ballistic_conductance_1e15_S_m2": {"(001)": 0.088, "(100)": 0.0576, "(010)": 0.0977, "(110)": 0.0721, "(101)": 0.0859, "(011)": 0.091, "(111)": 0.088}}}, "at_0_K": {"Hall_coefficient_1e-10_m3_C": {"r²SCAN": {"equal_mean_free_paths": {"field along a": 44.6, "field along b": 59.8, "field along c": 10.9, "mean": 38.4}, "equal_relaxation_times": {"field along a": -8.62, "field along b": -15.7, "field along c": -43.1, "mean": -22.4}}, "PBEsol": {"equal_mean_free_paths": {"field along a": 49.2, "field along b": 16.1, "field along c": -28.7, "mean": 12.2}, "equal_relaxation_times": {"field along a": -7.75, "field along b": -25.0, "field along c": -51.6, "mean": -28.1}}, "LAK": {"equal_mean_free_paths": {"field along a": 41.7, "field along b": 60.1, "field along c": -3.28, "mean": 32.8}, "equal_relaxation_times": {"field along a": -6.57, "field along b": -7.96, "field along c": -47.9, "mean": -20.8}}, "HSE06": {"equal_mean_free_paths": {"field along a": 47.0, "field along b": 73.8, "field along c": 26.6, "mean": 49.1}, "equal_relaxation_times": {"field along a": -4.88, "field along b": -3.44, "field along c": -35.9, "mean": -14.7}}, "r²SCAN with spin–orbit coupling": {"equal_mean_free_paths": {"field along a": 53.5, "field along b": 22.9, "field along c": -28.9, "mean": 15.8}, "equal_relaxation_times": {"field along a": -12.2, "field along b": -40.5, "field along c": -85.3, "mean": -46.0}}}, "largest_change_of_a_component_with_finer_meshes_and_sheets_in_r²SCAN": {"equal_mean_free_paths": {"1e-10_m3_C": 0.17, "percent_of_the_largest_component": 0.3}, "equal_relaxation_times": {"1e-10_m3_C": 0.017, "percent_of_the_largest_component": 0.0}}}, "copper_calculated_likewise": {"Hall_coefficient_at_295_K_1e-10_m3_C": {"with_the_phonons'_scattering": {"r²SCAN": -0.399, "PBEsol": -0.389, "RPBE": -0.477}, "equal_mean_free_paths": {"r²SCAN": -0.357, "PBEsol": -0.358, "LAK": -0.35, "HSE06": -0.375}, "equal_relaxation_times": {"r²SCAN": -0.452, "PBEsol": -0.453, "LAK": -0.444, "HSE06": -0.472}}, "transverse_magnetoresistance_at_100_T_nm_percent": {"r²SCAN": 0.027, "PBEsol": 0.027, "LAK": 0.027, "HSE06": 0.028}}, "structure_in_r²SCAN": {"conventional_cell": {"lengths_A": [9.9461, 15.0538, 3.8946], "angles_deg": [90.0, 90.0, 90.0]}, "primitive_vectors_A": [[9.9461, 0.0, 0.0], [0.0, 15.0538, 0.0], [0.0, 0.0, 3.8946]], "fractional_sites": [["Hf", 0.0209, 0.2515, 0.0], ["Hf", 0.9791, 0.7485, 0.0], ["Hf", 0.4791, 0.7515, 0.5], ["Hf", 0.5209, 0.2485, 0.5], ["Hf", 0.1672, 0.9936, 0.0], ["Hf", 0.8328, 0.0064, 0.0], ["Hf", 0.3328, 0.4936, 0.5], ["Hf", 0.6672, 0.5064, 0.5], ["Sb", 0.1184, 0.4425, 0.0], ["Sb", 0.8816, 0.5575, 0.0], ["Sb", 0.3816, 0.9425, 0.5], ["Sb", 0.6184, 0.0575, 0.5], ["Sb", 0.269, 0.8025, 0.0], ["Sb", 0.731, 0.1975, 0.0], ["Sb", 0.231, 0.3025, 0.5], ["Sb", 0.769, 0.6975, 0.5], ["Sb", 0.3385, 0.1572, 0.0], ["Sb", 0.6615, 0.8428, 0.0], ["Sb", 0.1615, 0.6572, 0.5], ["Sb", 0.8385, 0.3428, 0.5], ["Sb", 0.4872, 0.6041, 0.0], ["Sb", 0.5128, 0.3959, 0.0], ["Sb", 0.0128, 0.1041, 0.5], ["Sb", 0.9872, 0.8959, 0.5]]}, "notes_on_the_results": {"doubts": ["The mean Hall coefficient's sign depends on the scattering: r²SCAN's for equal paths is the opposite of that for equal times, and so may be wrong.", "In r²SCAN its bands' parts of the mean Hall coefficient for equal paths nearly cancel, so unequal scattering could change even its sign.", "In r²SCAN its ρλ differs 2.1-fold between directions, so a polycrystal's Hall coefficient can lie far from this mean."]}, "run_times": ["r²SCAN relaxation of the crystal, with a search for lower electronic states, in our DFT code (24 atoms): 578 s on 32 vCPUs (AMD EPYC).", "r²SCAN Fermi sheets at 295 K, with their orbits in a magnetic field, in our DFT code (24 atoms): 971 s on 16 vCPUs (Intel Xeon).", "r²SCAN Fermi sheets at 0 K, with their orbits in a magnetic field, in our DFT code, 2 runs (24 atoms): 137 to 223 s each on 16 vCPUs (AMD EPYC, Intel Xeon).", "PBEsol Fermi sheets at 295 K, with their orbits in a magnetic field, in our DFT code (24 atoms): 961 s on 16 vCPUs (AMD EPYC).", "PBEsol Fermi sheets at 0 K, with their orbits in a magnetic field, in our DFT code (24 atoms): 160 s on 16 vCPUs (Intel Xeon).", "LAK Fermi sheets at 295 K, with their orbits in a magnetic field, in our DFT code (24 atoms): 361 s on 16 vCPUs (AMD EPYC).", "LAK Fermi sheets at 0 K, with their orbits in a magnetic field, in our DFT code (24 atoms): 124 s on 16 vCPUs (AMD EPYC).", "HSE06 Fermi sheets at 295 K, with their orbits in a magnetic field, in our DFT code (24 atoms): 584 s on 16 vCPUs (AMD EPYC).", "HSE06 Fermi sheets at 0 K, with their orbits in a magnetic field, in our DFT code (24 atoms): 423 s on 16 vCPUs (AMD EPYC).", "r²SCAN with spin–orbit coupling Fermi sheets at 295 K, with their orbits in a magnetic field, in our DFT code, in which at least one calculation stopped for want of memory: 658 s on 16 vCPUs (Intel Xeon).", "r²SCAN with spin–orbit coupling Fermi sheets at 295 K, with their orbits in a magnetic field, in our DFT code (24 atoms): 402 s on 16 vCPUs (Intel Xeon).", "r²SCAN with spin–orbit coupling Fermi sheets at 0 K, with their orbits in a magnetic field, in our DFT code, in which at least one calculation stopped for want of memory: 1,201 s on 16 vCPUs (Intel Xeon).", "r²SCAN with spin–orbit coupling Fermi sheets at 0 K, with their orbits in a magnetic field, in our DFT code (24 atoms): 395 s on 32 vCPUs (AMD EPYC 9755).", "r²SCAN with spin–orbit coupling Fermi sheets at 295 K, for the sum over their triangles, in our DFT code, in which at least one calculation stopped for want of memory: 834 s on 16 vCPUs (Intel Xeon).", "r²SCAN with spin–orbit coupling Fermi sheets at 295 K, for the sum over their triangles, in our DFT code (24 atoms): 2,171 s on 32 vCPUs (Intel Xeon)."]}